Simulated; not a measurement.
{"formula": "In2SnI8", "space_group": "C2/m", "property": "electric field gradients and quadrupole couplings", "method": {"name": "r²SCAN+rVV10", "program": "dft", "known_error": "In our tests on 74 crystals, 83 quadrupole couplings of various elements lay typically 10% from the measured ones, and within 25% four times in five, though small ones can be far off."}, "notes": ["The gradients are for atoms at rest. Vzz is the tensor's principal value of largest size. A coupling is the size of eQVzz/h, for the isotope's tabulated quadrupole moment Q (Stone, IAEA, INDC(NDS)-0833, 2021). A site's number counts its element's sites in the structure's order.", "Spin–orbit coupling is left out, which can move the gradients at and beside In, Sn and I. In our tests it moved some heavy elements' by next to nothing, and Bi's in Bi₂Se₃ by over half.", "The remaining notes are on the crystal's structure and ground state.", "The gap of a halide in r²SCAN+rVV10 is typically 25 to 35% too narrow, by our tests."], "caution": "Some of these results are doubtful; see the notes after them.", "values": {"sites": {"In": {"Vzz_1e21_V_per_m2": -5.13, "asymmetry": 0.64, "isotope": "115In", "quadrupole_coupling_size_MHz": 95.8, "highest_NQR_line_MHz": 15.4}, "Sn": {"Vzz_1e21_V_per_m2": 2.23, "asymmetry": 0.75}, "I1": {"Vzz_1e21_V_per_m2": 52.6, "asymmetry": 0.59, "Vzz_axis": "towards a neighbouring In", "isotope": "127I", "quadrupole_coupling_size_MHz": 875, "highest_NQR_line_MHz": 248}, "I2": {"Vzz_1e21_V_per_m2": 67.4, "asymmetry": 0.02, "Vzz_axis": "towards a neighbouring In", "isotope": "127I", "quadrupole_coupling_size_MHz": 1122, "highest_NQR_line_MHz": 337}, "I3": {"Vzz_1e21_V_per_m2": 44.7, "asymmetry": 0.91, "Vzz_axis": "towards a neighbouring In", "isotope": "127I", "quadrupole_coupling_size_MHz": 744, "highest_NQR_line_MHz": 200}}}, "structure": {"cell": {"a": 15.348, "b": 8.672, "c": 7.186, "beta": 92.52}, "sites": [["In", "4i", 0.1777, 0, 0.6152], ["Sn", "2a", 0, 0, 0], ["I", "4i", 0.1822, 0, 0.2332], ["I", "4i", 0.3433, 0, 0.7536], ["I", "8j", 0.0834, 0.2497, 0.7393]], "relaxed_in": "r²SCAN+rVV10", "starting_structure": "a calculated one, made by putting other elements into a structure from the Materials Project or the Crystallography Open Database and relaxing it with the learned potential PET-OMat"}, "ground_state": {"method": "r²SCAN+rVV10", "program": "dft", "energy_above_hull_meV_per_atom": 28, "magnetic_order": "none"}, "notes_on_the_results": {"notes": ["By Löwdin's projections, I1's p orbital along the axis of Vzz holds 1.49 electrons, and the two across it 1.85 each on average; I2's p orbital along the axis of Vzz holds 1.46 electrons, and the two across it 1.91 each on average; I3's p orbital along the axis of Vzz holds 1.54 electrons, and the two across it 1.82 each on average. These counts move charge from anions to cations, so they compare only between sites with like neighbours, and to about 0.03 electron. In our tests such counts followed large changes of a gradient, but not always those of about 10%.", "Where the asymmetry is near 1, Vzz's sign and axis say little.", "The remaining notes are on the crystal's structure and ground state.", "Another structure of this formula, one from Alexandria in space group C2/c, lies 10 meV per atom below the crystal."]}, "run_times": {"this_property": ["r²SCAN+rVV10 single point with electric field gradients (11 atoms, 90 k-points): 11 s on 16 vCPUs (Intel Xeon).", "r²SCAN+rVV10 single point (11 atoms, 90 k-points): 26 s on 16 vCPUs (Intel Xeon).", "Together these used 9.9 vCPU-minutes."]}}